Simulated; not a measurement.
{"material": "amorphous La₀.₉Hf₀.₁O₀.₉₄N₀.₄ on 4H-SiC", "family": "amorphous insulators on GaN and silicon carbide", "design": {"channel": "4H-SiC", "host": "La", "guest": "Hf", "share": 0.1, "nitrogen": 0.3}, "what": "one periodic stack of amorphous La₀.₉Hf₀.₁O₀.₉₄N₀.₄ and 4H-SiC(0001), with two interfaces", "formula": "Hf4La35C120H24N19O44Si120", "method": "Quenched from the melt with the learned potential PET-MAD, and partly relaxed in r²SCAN with the channel's inner planes held. The barriers use this stack's line-up, HSE06 edges for the channel, and dielectric-dependent PBE0 edges for the vibrating glass. The channel is two mirrored halves, whose backs are capped with hydrogen and face each other across a gap.", "check_against_measurements": {"summary": "Barriers for holes were compared with 18 photoemission values from three groups, mostly of simple oxides on GaN. A change of insulator within one group's values was 0.63 eV off, against 1.03 eV for predicting no change, but among the metal oxides alone it was hardly better than predicting no change. Barriers for electrons failed the same check (1.6 eV off, no better than no change), and oxynitrides, the interface's own dipole and the other properties are unchecked.", "properties": {"barrier for holes": {"bar": "missed, with an error in a change of 0.63 eV, where 0.5 was allowed and predicting no change gives 1.03", "least_change_taken_as_resolved": "0.65 eV"}}, "failed": {"barrier for electrons": "an error in a change of 1.63 eV, against a bar of 0.50 and 1.60 for predicting no change"}}, "known_limit": "Against 12 measured cases on GaN and SiC, ten of this method's conduction edges were within about 0.8 eV, as often high as low. MgO's was about 3 eV too low, and that of an oxide of Al and Ti 1.5 eV too high. So a change in the barrier for electrons between insulators was no better than predicting none.", "caveats": ["By our own rule, a cell is partly crystallised if its cations' strongest Bragg peak is over half a perfect crystal's. Glassy ones have 0.15 to 0.4 of it, and some lie between.", "The hybrid's gaps of these glasses can miss those of real films by about 2 eV either way. Silica's is 9.9 eV against a measured 8.9 (Afanas'ev and Stesmans, 2000), and MgO's barriers on GaN are 2.3 eV for holes and 0.1 for electrons, against a measured 1.2 and 2.8 (Supardan and colleagues, 2019)."], "quench_ps": 13.8, "partly_crystallised": false, "strongest_bragg_peak_of_the_cations": 0.394, "barriers_ev": {"electrons": 0.708, "holes": -0.762}, "r2scan_gap_at_one_k_point_ev": 0.129, "largest_force_left_ev_angstrom": 0.211, "structure_from_learned_potential": {"lattice_angstrom": [[9.228, 5.328, 0.0], [-9.228, 5.328, 0.0], [0.0, 0.0, 48.377]], "sites_fractional": [["Si", 0.0004, 0.4984, 0.567], ["Si", 0.1683, 0.8378, 0.5684], ["Si", 0.0041, 0.0039, 0.5682], ["Si", 0.1673, 0.3349, 0.5607], ["Si", 0.3289, 0.6684, 0.5663], ["Si", 0.3393, 0.1759, 0.567], ["Si", 0.4979, 0.5064, 0.5672], ["Si", 0.6674, 0.8347, 0.5666], ["Si", 0.5004, 0.0028, 0.5685], ["Si", 0.6693, 0.3358, 0.5665], ["Si", 0.8328, 0.6682, 0.5685], ["Si", 0.835, 0.1648, 0.567], ["C", 0.164, 0.669, 0.5535], ["C", 0.3347, 0.0044, 0.5544], ["C", 0.1686, 0.168, 0.5532], ["C", 0.3324, 0.5031, 0.5525], ["C", 0.4993, 0.8349, 0.5541], ["C", 0.5034, 0.3405, 0.5536], ["C", 0.6672, 0.668, 0.5538], ["C", 0.8365, 0.0007, 0.5537], ["C", 0.6687, 0.1673, 0.5539], ["C", 0.8356, 0.503, 0.5539], ["C", 0.0004, 0.8356, 0.5548], ["C", 0.9991, 0.3326, 0.5527], ["Si", 0.1658, 0.6677, 0.5148], ["Si", 0.3337, 0.0006, 0.5152], ["Si", 0.1667, 0.166, 0.514], ["Si", 0.3335, 0.5007, 0.5137], ["Si", 0.5003, 0.834, 0.515], ["Si", 0.501, 0.3347, 0.5147], ["Si", 0.6672, 0.6672, 0.5148], ["Si", 0.8331, 0.9991, 0.5148], ["Si", 0.6666, 0.1663, 0.515], ["Si", 0.8338, 0.5011, 0.5149], ["Si", 0.9998, 0.8334, 0.5154], ["Si", 0.9993, 0.3331, 0.5138], ["C", 0.1667, 0.5, 0.5015], ["C", 0.3333, 0.8333, 0.5015], ["C", 0.1667, 1.0, 0.5015], ["C", 0.3333, 0.3333, 0.5015], ["C", 0.5, 0.6667, 0.5015], ["C", 0.5, 0.1667, 0.5015], ["C", 0.6667, 0.5, 0.5015], ["C", 0.8333, 0.8333, 0.5015], ["C", 0.6667, 1.0, 0.5015], ["C", 0.8333, 0.3333, 0.5015], ["C", 0.0, 0.6667, 0.5015], ["C", 0.0, 0.1667, 0.5015], ["Si", 0.1667, 0.5, 0.4624], ["Si", 0.3333, 0.8333, 0.4624], ["Si", 0.1667, 1.0, 0.4624], ["Si", 0.3333, 0.3333, 0.4624], ["Si", 0.5, 0.6667, 0.4624], ["Si", 0.5, 0.1667, 0.4624], ["Si", 0.6667, 0.5, 0.4624], ["Si", 0.8333, 0.8333, 0.4624], ["Si", 0.6667, 1.0, 0.4624], ["Si", 0.8333, 0.3333, 0.4624], ["Si", 0.0, 0.6667, 0.4624], ["Si", 0.0, 0.1667, 0.4624], ["C", 0.1667, 0.6667, 0.4493], ["C", 0.3333, 0.0, 0.4493], ["C", 0.1667, 0.1667, 0.4493], ["C", 0.3333, 0.5, 0.4493], ["C", 0.5, 0.8333, 0.4493], ["C", 0.5, 0.3333, 0.4493], ["C", 0.6667, 0.6667, 0.4493], ["C", 0.8333, 0.0, 0.4493], ["C", 0.6667, 0.1667, 0.4493], ["C", 0.8333, 0.5, 0.4493], ["C", 0.0, 0.8333, 0.4493], ["C", 0.0, 0.3333, 0.4493], ["Si", 0.1667, 0.6667, 0.4103], ["Si", 0.3333, 0.0, 0.4103], ["Si", 0.1667, 0.1667, 0.4103], ["Si", 0.3333, 0.5, 0.4103], ["Si", 0.5, 0.8333, 0.4103], ["Si", 0.5, 0.3333, 0.4103], ["Si", 0.6667, 0.6667, 0.4103], ["Si", 0.8333, 0.0, 0.4103], ["Si", 0.6667, 0.1667, 0.4103], ["Si", 0.8333, 0.5, 0.4103], ["Si", 0.0, 0.8333, 0.4103], ["Si", 0.0, 0.3333, 0.4103], ["C", 1.0, 0.5, 0.3974], ["C", 0.1667, 0.8333, 0.3974], ["C", 0.0, 0.0, 0.3974], ["C", 0.1667, 0.3333, 0.3974], ["C", 0.3333, 0.6667, 0.3974], ["C", 0.3333, 0.1667, 0.3974], ["C", 0.5, 0.5, 0.3974], ["C", 0.6667, 0.8333, 0.3974], ["C", 0.5, 1.0, 0.3974], ["C", 0.6667, 0.3333, 0.3974], ["C", 0.8333, 0.6667, 0.3974], ["C", 0.8333, 0.1667, 0.3974], ["Si", 1.0, 0.5, 0.3583], ["Si", 0.1667, 0.8333, 0.3583], ["Si", 0.0, 0.0, 0.3583], ["Si", 0.1667, 0.3333, 0.3583], ["Si", 0.3333, 0.6667, 0.3583], ["Si", 0.3333, 0.1667, 0.3583], ["Si", 0.5, 0.5, 0.3583], ["Si", 0.6667, 0.8333, 0.3583], ["Si", 0.5, 1.0, 0.3583], ["Si", 0.6667, 0.3333, 0.3583], ["Si", 0.8333, 0.6667, 0.3583], ["Si", 0.8333, 0.1667, 0.3583], ["C", 0.1667, 0.6667, 0.3453], ["C", 0.3333, 0.0, 0.3453], ["C", 0.1667, 0.1667, 0.3453], ["C", 0.3333, 0.5, 0.3453], ["C", 0.5, 0.8333, 0.3453], ["C", 0.5, 0.3333, 0.3453], ["C", 0.6667, 0.6667, 0.3453], ["C", 0.8333, 0.0, 0.3453], ["C", 0.6667, 0.1667, 0.3453], ["C", 0.8333, 0.5, 0.3453], ["C", 0.0, 0.8333, 0.3453], ["C", 0.0, 0.3333, 0.3453], ["H", 0.1667, 0.6667, 0.3231], ["H", 0.3333, 0.0, 0.3231], ["H", 0.1667, 0.1667, 0.3231], ["H", 0.3333, 0.5, 0.3231], ["H", 0.5, 0.8333, 0.3231], ["H", 0.5, 0.3333, 0.3231], ["H", 0.6667, 0.6667, 0.3231], ["H", 0.8333, 0.0, 0.3231], ["H", 0.6667, 0.1667, 0.3231], ["H", 0.8333, 0.5, 0.3231], ["H", 0.0, 0.8333, 0.3231], ["H", 0.0, 0.3333, 0.3231], ["Si", 0.0003, 0.4996, 0.0049], ["Si", 0.1566, 0.8222, 0.9988], ["Si", 0.0034, 0.0007, 0.9966], ["Si", 0.1688, 0.3439, 0.0004], ["Si", 0.3362, 0.6701, 0.001], ["Si", 0.3347, 0.1744, 0.9964], ["Si", 0.4986, 0.5012, 0.9989], ["Si", 0.6734, 0.8359, 0.9994], ["Si", 0.5002, 0.9998, 0.9984], ["Si", 0.6654, 0.339, 0.997], ["Si", 0.8331, 0.6671, 0.0049], ["Si", 0.8396, 0.1678, 0.9994], ["C", 0.1686, 0.6662, 0.0145], ["C", 0.33, 0.9991, 0.0104], ["C", 0.1671, 0.1714, 0.0112], ["C", 0.3362, 0.5044, 0.0137], ["C", 0.5047, 0.8366, 0.0126], ["C", 0.5002, 0.3355, 0.0123], ["C", 0.6644, 0.6664, 0.0135], ["C", 0.8377, 0.001, 0.0124], ["C", 0.6684, 0.1695, 0.0109], ["C", 0.8321, 0.4987, 0.0138], ["C", 0.0004, 0.836, 0.0137], ["C", 0.9997, 0.3329, 0.0146], ["Si", 0.1672, 0.6669, 0.0529], ["Si", 0.3326, 0.0003, 0.0506], ["Si", 0.1668, 0.1671, 0.0508], ["Si", 0.3341, 0.5004, 0.0522], ["Si", 0.5013, 0.8345, 0.0517], ["Si", 0.4996, 0.3331, 0.0512], ["Si", 0.6662, 0.6666, 0.0524], ["Si", 0.8345, 0.0002, 0.0515], ["Si", 0.6665, 0.1671, 0.0509], ["Si", 0.8327, 0.4993, 0.0528], ["Si", 0.0003, 0.8346, 0.0522], ["Si", 0.9999, 0.3328, 0.0529], ["C", 0.1667, 0.5, 0.0649], ["C", 0.3333, 0.8333, 0.0649], ["C", 0.1667, 1.0, 0.0649], ["C", 0.3333, 0.3333, 0.0649], ["C", 0.5, 0.6667, 0.0649], ["C", 0.5, 0.1667, 0.0649], ["C", 0.6667, 0.5, 0.0649], ["C", 0.8333, 0.8333, 0.0649], ["C", 0.6667, 1.0, 0.0649], ["C", 0.8333, 0.3333, 0.0649], ["C", 0.0, 0.6667, 0.0649], ["C", 0.0, 0.1667, 0.0649], ["Si", 0.1667, 0.5, 0.1041], ["Si", 0.3333, 0.8333, 0.1041], ["Si", 0.1667, 1.0, 0.1041], ["Si", 0.3333, 0.3333, 0.1041], ["Si", 0.5, 0.6667, 0.1041], ["Si", 0.5, 0.1667, 0.1041], ["Si", 0.6667, 0.5, 0.1041], ["Si", 0.8333, 0.8333, 0.1041], ["Si", 0.6667, 1.0, 0.1041], ["Si", 0.8333, 0.3333, 0.1041], ["Si", 0.0, 0.6667, 0.1041], ["Si", 0.0, 0.1667, 0.1041], ["C", 0.1667, 0.6667, 0.1171], ["C", 0.3333, 0.0, 0.1171], ["C", 0.1667, 0.1667, 0.1171], ["C", 0.3333, 0.5, 0.1171], ["C", 0.5, 0.8333, 0.1171], ["C", 0.5, 0.3333, 0.1171], ["C", 0.6667, 0.6667, 0.1171], ["C", 0.8333, 0.0, 0.1171], ["C", 0.6667, 0.1667, 0.1171], ["C", 0.8333, 0.5, 0.1171], ["C", 0.0, 0.8333, 0.1171], ["C", 0.0, 0.3333, 0.1171], ["Si", 0.1667, 0.6667, 0.1562], ["Si", 0.3333, 0.0, 0.1562], ["Si", 0.1667, 0.1667, 0.1562], ["Si", 0.3333, 0.5, 0.1562], ["Si", 0.5, 0.8333, 0.1562], ["Si", 0.5, 0.3333, 0.1562], ["Si", 0.6667, 0.6667, 0.1562], ["Si", 0.8333, 0.0, 0.1562], ["Si", 0.6667, 0.1667, 0.1562], ["Si", 0.8333, 0.5, 0.1562], ["Si", 0.0, 0.8333, 0.1562], ["Si", 0.0, 0.3333, 0.1562], ["C", 1.0, 0.5, 0.169], ["C", 0.1667, 0.8333, 0.169], ["C", 0.0, 0.0, 0.169], ["C", 0.1667, 0.3333, 0.169], ["C", 0.3333, 0.6667, 0.169], ["C", 0.3333, 0.1667, 0.169], ["C", 0.5, 0.5, 0.169], ["C", 0.6667, 0.8333, 0.169], ["C", 0.5, 1.0, 0.169], ["C", 0.6667, 0.3333, 0.169], ["C", 0.8333, 0.6667, 0.169], ["C", 0.8333, 0.1667, 0.169], ["Si", 1.0, 0.5, 0.2082], ["Si", 0.1667, 0.8333, 0.2082], ["Si", 0.0, 0.0, 0.2082], ["Si", 0.1667, 0.3333, 0.2082], ["Si", 0.3333, 0.6667, 0.2082], ["Si", 0.3333, 0.1667, 0.2082], ["Si", 0.5, 0.5, 0.2082], ["Si", 0.6667, 0.8333, 0.2082], ["Si", 0.5, 1.0, 0.2082], ["Si", 0.6667, 0.3333, 0.2082], ["Si", 0.8333, 0.6667, 0.2082], ["Si", 0.8333, 0.1667, 0.2082], ["C", 0.1667, 0.6667, 0.2212], ["C", 0.3333, 0.0, 0.2212], ["C", 0.1667, 0.1667, 0.2212], ["C", 0.3333, 0.5, 0.2212], ["C", 0.5, 0.8333, 0.2212], ["C", 0.5, 0.3333, 0.2212], ["C", 0.6667, 0.6667, 0.2212], ["C", 0.8333, 0.0, 0.2212], ["C", 0.6667, 0.1667, 0.2212], ["C", 0.8333, 0.5, 0.2212], ["C", 0.0, 0.8333, 0.2212], ["C", 0.0, 0.3333, 0.2212], ["H", 0.1667, 0.6667, 0.2433], ["H", 0.3333, 0.0, 0.2433], ["H", 0.1667, 0.1667, 0.2433], ["H", 0.3333, 0.5, 0.2433], ["H", 0.5, 0.8333, 0.2433], ["H", 0.5, 0.3333, 0.2433], ["H", 0.6667, 0.6667, 0.2433], ["H", 0.8333, 0.0, 0.2433], ["H", 0.6667, 0.1667, 0.2433], ["H", 0.8333, 0.5, 0.2433], ["H", 0.0, 0.8333, 0.2433], ["H", 0.0, 0.3333, 0.2433], ["N", 0.9981, 0.8583, 0.736], ["N", 0.3389, 0.1908, 0.9611], ["O", 0.3138, 0.6577, 0.599], ["La", 0.1258, 0.2044, 0.9372], ["La", 0.5589, 0.1264, 0.8659], ["O", 0.8953, 0.1279, 0.7845], ["O", 0.4658, 0.1956, 0.7815], ["O", 0.4975, 0.5106, 0.9655], ["O", 0.3312, 0.6762, 0.9675], ["O", 0.8062, 0.9024, 0.7048], ["N", 0.0236, 0.348, 0.835], ["N", 0.6858, 0.0649, 0.8334], ["O", 0.7298, 0.3618, 0.8489], ["La", 0.441, 0.5163, 0.8788], ["La", 0.9254, 0.386, 0.6905], ["N", 0.1211, 0.7798, 0.965], ["N", 0.1794, 0.5357, 0.6605], ["O", 0.6981, 0.2144, 0.7108], ["La", 0.2414, 0.818, 0.8124], ["La", 0.8325, 0.909, 0.7567], ["O", 0.6316, 0.9437, 0.7468], ["La", 0.6874, 0.1687, 0.6323], ["La", 0.4353, 0.7026, 0.6376], ["O", 0.8501, 0.162, 0.6002], ["O", 0.8086, 0.5155, 0.7962], ["La", 0.7093, 0.1997, 0.9369], ["N", 0.6378, 0.5774, 0.9136], ["O", 0.6363, 0.6134, 0.844], ["La", 0.5395, 0.446, 0.8035], ["La", 0.2343, 0.0331, 0.7515], ["La", 0.0946, 0.5548, 0.9426], ["Hf", 0.9197, 0.4707, 0.8257], ["La", 0.5007, 0.7619, 0.9345], ["La", 0.9842, 0.6521, 0.7591], ["N", 0.9625, 0.0076, 0.8459], ["N", 0.8036, 0.4784, 0.6604], ["N", 0.3394, 0.6623, 0.8462], ["O", 0.3124, 0.985, 0.8532], ["N", 0.335, 0.3666, 0.837], ["O", 0.543, 0.486, 0.7041], ["La", 0.4145, 0.7225, 0.756], ["La", 0.8834, 0.7717, 0.8273], ["O", 0.6861, 0.8279, 0.9659], ["O", 0.2425, 0.2554, 0.6607], ["La", 0.0019, 0.6358, 0.6321], ["O", 0.9535, 0.5961, 0.7125], ["O", 0.595, 0.2811, 0.9061], ["O", 0.6887, 0.736, 0.79], ["La", 0.597, 0.4487, 0.6322], ["La", 0.6241, 0.1025, 0.781], ["Hf", 0.5119, 0.3751, 0.9351], ["La", 0.0956, 0.3151, 0.6306], ["O", 0.4849, 0.5232, 0.6001], ["O", 0.3404, 0.4973, 0.785], ["O", 0.1088, 0.5661, 0.7969], ["La", 0.2111, 0.7679, 0.7021], ["N", 0.0079, 0.9857, 0.9614], ["La", 0.7875, 0.6648, 0.6922], ["O", 0.6716, 0.3351, 0.5998], ["O", 0.3417, 0.1997, 0.5999], ["O", 0.5008, 0.0052, 0.6017], ["La", 0.2087, 0.143, 0.8591], ["O", 0.0322, 0.7138, 0.9118], ["O", 0.499, 0.1997, 0.6523], ["O", 0.6444, 0.6774, 0.6514], ["N", 0.3177, 0.2825, 0.904], ["O", 0.4994, 0.9915, 0.9642], ["O", 0.1471, 0.4879, 0.7279], ["La", 0.2648, 0.0492, 0.6355], ["O", 0.9984, 0.8568, 0.658], ["O", 0.2426, 0.7986, 0.7502], ["N", 0.6715, 0.3623, 0.9621], ["La", 0.5057, 0.2482, 0.6988], ["N", 0.2925, 0.0176, 0.7013], ["La", 0.1125, 0.3324, 0.7619], ["La", 0.3075, 0.4607, 0.6968], ["O", 0.8661, 0.1786, 0.9664], ["O", 0.9995, 0.4765, 0.6], ["La", 0.8709, 0.7501, 0.945], ["La", 0.2248, 0.7417, 0.8795], ["La", 0.8073, 0.5122, 0.8887], ["O", 0.1648, 0.3763, 0.9675], ["O", 0.9074, 0.3909, 0.9146], ["La", 0.2895, 0.9729, 0.9398], ["O", 0.0199, 0.0214, 0.6016], ["N", 0.0058, 0.6502, 0.8485], ["O", 0.42, 0.7411, 0.7047], ["O", 0.2889, 0.6069, 0.9102], ["Hf", 0.8978, 0.1351, 0.8268], ["La", 0.6444, 0.9749, 0.6981], ["La", 0.8233, 0.9026, 0.633], ["O", 0.4526, 0.9351, 0.9051], ["Hf", 0.2353, 0.4819, 0.8226], ["O", 0.0672, 0.86, 0.7931], ["La", 0.5808, 0.8075, 0.8274], ["La", 0.0649, 0.0581, 0.6931], ["N", 0.4608, 0.8706, 0.7942], ["O", 0.6114, 0.931, 0.6493], ["N", 0.916, 0.1756, 0.6614], ["O", 0.1693, 0.843, 0.602], ["O", 0.8264, 0.6638, 0.6023], ["N", 0.1859, 0.2255, 0.7305]]}, "structure_after_r2scan": {"lattice_angstrom": [[9.228, 5.328, 0.0], [-9.228, 5.328, 0.0], [0.0, 0.0, 48.377]], "sites_fractional": [["Si", 0.0008, 0.4962, 0.5663], ["Si", 0.1658, 0.8331, 0.568], ["Si", 0.0011, 0.9987, 0.5687], ["Si", 0.1656, 0.3328, 0.5593], ["Si", 0.3278, 0.6665, 0.5671], ["Si", 0.3373, 0.1725, 0.5672], ["Si", 0.496, 0.5015, 0.5678], ["Si", 0.6645, 0.8324, 0.5593], ["Si", 0.4973, 0.0022, 0.5678], ["Si", 0.6691, 0.3327, 0.5668], ["Si", 0.8337, 0.6656, 0.5686], ["Si", 0.8316, 0.1639, 0.5662], ["C", 0.1648, 0.6668, 0.5534], ["C", 0.3315, 0.0015, 0.5541], ["C", 0.166, 0.1652, 0.5536], ["C", 0.3319, 0.5014, 0.5531], ["C", 0.4975, 0.8332, 0.5538], ["C", 0.5026, 0.3376, 0.5539], ["C", 0.6657, 0.6656, 0.554], ["C", 0.8339, 0.9981, 0.5536], ["C", 0.6662, 0.1651, 0.5534], ["C", 0.8347, 0.5006, 0.5539], ["C", 0.9987, 0.8331, 0.5546], ["C", 0.9974, 0.3295, 0.5521], ["Si", 0.166, 0.6671, 0.5149], ["Si", 0.3333, 0.0007, 0.5152], ["Si", 0.1664, 0.1653, 0.5141], ["Si", 0.3329, 0.5001, 0.5139], ["Si", 0.4988, 0.8338, 0.5141], ["Si", 0.5007, 0.3339, 0.5151], ["Si", 0.6671, 0.6655, 0.5142], ["Si", 0.8339, 0.9997, 0.5139], ["Si", 0.6661, 0.1665, 0.5148], ["Si", 0.8342, 0.501, 0.5151], ["Si", 0.9999, 0.8328, 0.5155], ["Si", 0.999, 0.3329, 0.5134], ["C", 0.1667, 0.5, 0.5015], ["C", 0.3333, 0.8333, 0.5015], ["C", 0.1667, 1.0, 0.5015], ["C", 0.3333, 0.3333, 0.5015], ["C", 0.5, 0.6667, 0.5015], ["C", 0.5, 0.1667, 0.5015], ["C", 0.6667, 0.5, 0.5015], ["C", 0.8333, 0.8333, 0.5015], ["C", 0.6667, 1.0, 0.5015], ["C", 0.8333, 0.3333, 0.5015], ["C", 0.0, 0.6667, 0.5015], ["C", 0.0, 0.1667, 0.5015], ["Si", 0.1667, 0.5, 0.4624], ["Si", 0.3333, 0.8333, 0.4624], ["Si", 0.1667, 1.0, 0.4624], ["Si", 0.3333, 0.3333, 0.4624], ["Si", 0.5, 0.6667, 0.4624], ["Si", 0.5, 0.1667, 0.4624], ["Si", 0.6667, 0.5, 0.4624], ["Si", 0.8333, 0.8333, 0.4624], ["Si", 0.6667, 1.0, 0.4624], ["Si", 0.8333, 0.3333, 0.4624], ["Si", 0.0, 0.6667, 0.4624], ["Si", 0.0, 0.1667, 0.4624], ["C", 0.1667, 0.6667, 0.4493], ["C", 0.3333, 0.0, 0.4493], ["C", 0.1667, 0.1667, 0.4493], ["C", 0.3333, 0.5, 0.4493], ["C", 0.5, 0.8333, 0.4493], ["C", 0.5, 0.3333, 0.4493], ["C", 0.6667, 0.6667, 0.4493], ["C", 0.8333, 0.0, 0.4493], ["C", 0.6667, 0.1667, 0.4493], ["C", 0.8333, 0.5, 0.4493], ["C", 0.0, 0.8333, 0.4493], ["C", 0.0, 0.3333, 0.4493], ["Si", 0.1667, 0.6667, 0.4103], ["Si", 0.3333, 0.0, 0.4103], ["Si", 0.1667, 0.1667, 0.4103], ["Si", 0.3333, 0.5, 0.4103], ["Si", 0.5, 0.8333, 0.4103], ["Si", 0.5, 0.3333, 0.4103], ["Si", 0.6667, 0.6667, 0.4103], ["Si", 0.8333, 0.0, 0.4103], ["Si", 0.6667, 0.1667, 0.4103], ["Si", 0.8333, 0.5, 0.4103], ["Si", 0.0, 0.8333, 0.4103], ["Si", 0.0, 0.3333, 0.4103], ["C", 1.0, 0.5, 0.3974], ["C", 0.1667, 0.8333, 0.3974], ["C", 0.0, 0.0, 0.3974], ["C", 0.1667, 0.3333, 0.3974], ["C", 0.3333, 0.6667, 0.3974], ["C", 0.3333, 0.1667, 0.3974], ["C", 0.5, 0.5, 0.3974], ["C", 0.6667, 0.8333, 0.3974], ["C", 0.5, 1.0, 0.3974], ["C", 0.6667, 0.3333, 0.3974], ["C", 0.8333, 0.6667, 0.3974], ["C", 0.8333, 0.1667, 0.3974], ["Si", 1.0, 0.5, 0.3583], ["Si", 0.1667, 0.8333, 0.3583], ["Si", 0.0, 0.0, 0.3583], ["Si", 0.1667, 0.3333, 0.3583], ["Si", 0.3333, 0.6667, 0.3583], ["Si", 0.3333, 0.1667, 0.3583], ["Si", 0.5, 0.5, 0.3583], ["Si", 0.6667, 0.8333, 0.3583], ["Si", 0.5, 1.0, 0.3583], ["Si", 0.6667, 0.3333, 0.3583], ["Si", 0.8333, 0.6667, 0.3583], ["Si", 0.8333, 0.1667, 0.3583], ["C", 0.1667, 0.6667, 0.3453], ["C", 0.3333, 0.0, 0.3453], ["C", 0.1667, 0.1667, 0.3453], ["C", 0.3333, 0.5, 0.3453], ["C", 0.5, 0.8333, 0.3453], ["C", 0.5, 0.3333, 0.3453], ["C", 0.6667, 0.6667, 0.3453], ["C", 0.8333, 0.0, 0.3453], ["C", 0.6667, 0.1667, 0.3453], ["C", 0.8333, 0.5, 0.3453], ["C", 0.0, 0.8333, 0.3453], ["C", 0.0, 0.3333, 0.3453], ["H", 0.1667, 0.6667, 0.3231], ["H", 0.3333, 0.0, 0.3231], ["H", 0.1667, 0.1667, 0.3231], ["H", 0.3333, 0.5, 0.3231], ["H", 0.5, 0.8333, 0.3231], ["H", 0.5, 0.3333, 0.3231], ["H", 0.6667, 0.6667, 0.3231], ["H", 0.8333, 0.0, 0.3231], ["H", 0.6667, 0.1667, 0.3231], ["H", 0.8333, 0.5, 0.3231], ["H", 0.0, 0.8333, 0.3231], ["H", 0.0, 0.3333, 0.3231], ["Si", 0.0017, 0.5002, 0.0093], ["Si", 0.1598, 0.8232, 0.998], ["Si", 0.0, 0.0007, 0.9962], ["Si", 0.1702, 0.342, 0.0003], ["Si", 0.339, 0.6692, 0.0004], ["Si", 0.3349, 0.1695, 0.9961], ["Si", 0.4966, 0.4968, 0.9991], ["Si", 0.6713, 0.8371, 0.9992], ["Si", 0.5014, 0.001, 0.9992], ["Si", 0.6665, 0.3354, 0.9968], ["Si", 0.8321, 0.6669, 0.009], ["Si", 0.8377, 0.1678, 0.0001], ["C", 0.1702, 0.6664, 0.014], ["C", 0.3298, 0.9974, 0.011], ["C", 0.167, 0.1693, 0.0109], ["C", 0.3364, 0.503, 0.0138], ["C", 0.5039, 0.8361, 0.0128], ["C", 0.5008, 0.3332, 0.0121], ["C", 0.664, 0.6657, 0.0131], ["C", 0.8363, 0.0008, 0.0126], ["C", 0.669, 0.1695, 0.0119], ["C", 0.8329, 0.499, 0.0138], ["C", 0.0, 0.8345, 0.0128], ["C", 0.0008, 0.3336, 0.0146], ["Si", 0.1685, 0.6673, 0.0531], ["Si", 0.3325, 1.0, 0.0506], ["Si", 0.167, 0.1673, 0.0506], ["Si", 0.3344, 0.5, 0.052], ["Si", 0.5013, 0.8343, 0.0516], ["Si", 0.4989, 0.3317, 0.051], ["Si", 0.6653, 0.6666, 0.0527], ["Si", 0.8337, 0.0003, 0.0513], ["Si", 0.6658, 0.1664, 0.0511], ["Si", 0.8321, 0.4987, 0.0538], ["Si", 0.0005, 0.8353, 0.0524], ["Si", 0.0003, 0.3327, 0.0534], ["C", 0.1667, 0.5, 0.0649], ["C", 0.3333, 0.8333, 0.0649], ["C", 0.1667, 1.0, 0.0649], ["C", 0.3333, 0.3333, 0.0649], ["C", 0.5, 0.6667, 0.0649], ["C", 0.5, 0.1667, 0.0649], ["C", 0.6667, 0.5, 0.0649], ["C", 0.8333, 0.8333, 0.0649], ["C", 0.6667, 1.0, 0.0649], ["C", 0.8333, 0.3333, 0.0649], ["C", 0.0, 0.6667, 0.0649], ["C", 0.0, 0.1667, 0.0649], ["Si", 0.1667, 0.5, 0.1041], ["Si", 0.3333, 0.8333, 0.1041], ["Si", 0.1667, 1.0, 0.1041], ["Si", 0.3333, 0.3333, 0.1041], ["Si", 0.5, 0.6667, 0.1041], ["Si", 0.5, 0.1667, 0.1041], ["Si", 0.6667, 0.5, 0.1041], ["Si", 0.8333, 0.8333, 0.1041], ["Si", 0.6667, 1.0, 0.1041], ["Si", 0.8333, 0.3333, 0.1041], ["Si", 0.0, 0.6667, 0.1041], ["Si", 0.0, 0.1667, 0.1041], ["C", 0.1667, 0.6667, 0.1171], ["C", 0.3333, 0.0, 0.1171], ["C", 0.1667, 0.1667, 0.1171], ["C", 0.3333, 0.5, 0.1171], ["C", 0.5, 0.8333, 0.1171], ["C", 0.5, 0.3333, 0.1171], ["C", 0.6667, 0.6667, 0.1171], ["C", 0.8333, 0.0, 0.1171], ["C", 0.6667, 0.1667, 0.1171], ["C", 0.8333, 0.5, 0.1171], ["C", 0.0, 0.8333, 0.1171], ["C", 0.0, 0.3333, 0.1171], ["Si", 0.1667, 0.6667, 0.1562], ["Si", 0.3333, 0.0, 0.1562], ["Si", 0.1667, 0.1667, 0.1562], ["Si", 0.3333, 0.5, 0.1562], ["Si", 0.5, 0.8333, 0.1562], ["Si", 0.5, 0.3333, 0.1562], ["Si", 0.6667, 0.6667, 0.1562], ["Si", 0.8333, 0.0, 0.1562], ["Si", 0.6667, 0.1667, 0.1562], ["Si", 0.8333, 0.5, 0.1562], ["Si", 0.0, 0.8333, 0.1562], ["Si", 0.0, 0.3333, 0.1562], ["C", 1.0, 0.5, 0.169], ["C", 0.1667, 0.8333, 0.169], ["C", 0.0, 0.0, 0.169], ["C", 0.1667, 0.3333, 0.169], ["C", 0.3333, 0.6667, 0.169], ["C", 0.3333, 0.1667, 0.169], ["C", 0.5, 0.5, 0.169], ["C", 0.6667, 0.8333, 0.169], ["C", 0.5, 1.0, 0.169], ["C", 0.6667, 0.3333, 0.169], ["C", 0.8333, 0.6667, 0.169], ["C", 0.8333, 0.1667, 0.169], ["Si", 1.0, 0.5, 0.2082], ["Si", 0.1667, 0.8333, 0.2082], ["Si", 0.0, 0.0, 0.2082], ["Si", 0.1667, 0.3333, 0.2082], ["Si", 0.3333, 0.6667, 0.2082], ["Si", 0.3333, 0.1667, 0.2082], ["Si", 0.5, 0.5, 0.2082], ["Si", 0.6667, 0.8333, 0.2082], ["Si", 0.5, 1.0, 0.2082], ["Si", 0.6667, 0.3333, 0.2082], ["Si", 0.8333, 0.6667, 0.2082], ["Si", 0.8333, 0.1667, 0.2082], ["C", 0.1667, 0.6667, 0.2212], ["C", 0.3333, 0.0, 0.2212], ["C", 0.1667, 0.1667, 0.2212], ["C", 0.3333, 0.5, 0.2212], ["C", 0.5, 0.8333, 0.2212], ["C", 0.5, 0.3333, 0.2212], ["C", 0.6667, 0.6667, 0.2212], ["C", 0.8333, 0.0, 0.2212], ["C", 0.6667, 0.1667, 0.2212], ["C", 0.8333, 0.5, 0.2212], ["C", 0.0, 0.8333, 0.2212], ["C", 0.0, 0.3333, 0.2212], ["H", 0.1667, 0.6667, 0.2433], ["H", 0.3333, 0.0, 0.2433], ["H", 0.1667, 0.1667, 0.2433], ["H", 0.3333, 0.5, 0.2433], ["H", 0.5, 0.8333, 0.2433], ["H", 0.5, 0.3333, 0.2433], ["H", 0.6667, 0.6667, 0.2433], ["H", 0.8333, 0.0, 0.2433], ["H", 0.6667, 0.1667, 0.2433], ["H", 0.8333, 0.5, 0.2433], ["H", 0.0, 0.8333, 0.2433], ["H", 0.0, 0.3333, 0.2433], ["N", 0.9785, 0.8118, 0.733], ["N", 0.3422, 0.1803, 0.9607], ["O", 0.3263, 0.6673, 0.5999], ["La", 0.1387, 0.1962, 0.9371], ["La", 0.5539, 0.0886, 0.8658], ["O", 0.8806, 0.0872, 0.7843], ["O", 0.4574, 0.1573, 0.7809], ["O", 0.4941, 0.5029, 0.9656], ["O", 0.3352, 0.6739, 0.9671], ["O", 0.7947, 0.862, 0.6981], ["N", 0.0143, 0.3062, 0.8345], ["N", 0.673, 0.0217, 0.8329], ["O", 0.7297, 0.3253, 0.8512], ["La", 0.4343, 0.4777, 0.8766], ["La", 0.9098, 0.3505, 0.6902], ["N", 0.1249, 0.7771, 0.9643], ["N", 0.151, 0.4951, 0.6599], ["O", 0.6789, 0.1695, 0.708], ["La", 0.2329, 0.7812, 0.8106], ["La", 0.825, 0.873, 0.7558], ["O", 0.6225, 0.8999, 0.7449], ["La", 0.675, 0.1371, 0.6324], ["La", 0.4165, 0.6556, 0.6403], ["O", 0.8451, 0.1585, 0.5992], ["O", 0.7925, 0.4599, 0.7965], ["La", 0.7113, 0.1735, 0.9352], ["N", 0.6277, 0.5582, 0.9142], ["O", 0.6311, 0.5669, 0.8437], ["La", 0.5297, 0.4031, 0.8022], ["La", 0.2213, 0.9953, 0.7525], ["La", 0.0921, 0.5325, 0.9427], ["Hf", 0.9103, 0.4282, 0.8263], ["La", 0.5027, 0.7071, 0.9334], ["La", 0.9673, 0.6084, 0.7602], ["N", 0.9513, 0.9668, 0.8445], ["N", 0.7946, 0.4506, 0.66], ["N", 0.3316, 0.6198, 0.8462], ["O", 0.3053, 0.9439, 0.8538], ["N", 0.3255, 0.3259, 0.8356], ["O", 0.5218, 0.4472, 0.7044], ["La", 0.397, 0.681, 0.7537], ["La", 0.8733, 0.7323, 0.8265], ["O", 0.6788, 0.8261, 0.9659], ["O", 0.2298, 0.222, 0.6616], ["La", 0.9957, 0.6124, 0.6325], ["O", 0.919, 0.5372, 0.7157], ["O", 0.5919, 0.2592, 0.9082], ["O", 0.6902, 0.694, 0.7885], ["La", 0.5829, 0.4162, 0.633], ["La", 0.6127, 0.06, 0.7802], ["Hf", 0.5232, 0.3624, 0.9364], ["La", 0.0726, 0.2773, 0.6307], ["O", 0.4873, 0.5172, 0.6007], ["O", 0.3337, 0.4638, 0.7846], ["O", 0.0976, 0.527, 0.7969], ["La", 0.1872, 0.7302, 0.7023], ["N", 0.9985, 0.9773, 0.9614], ["La", 0.7713, 0.6224, 0.6946], ["O", 0.6736, 0.3257, 0.6], ["O", 0.3355, 0.1917, 0.6003], ["O", 0.4923, 0.0013, 0.6007], ["La", 0.1974, 0.102, 0.8579], ["O", 0.0254, 0.694, 0.9115], ["O", 0.4865, 0.1675, 0.6524], ["O", 0.6321, 0.6405, 0.6526], ["N", 0.3079, 0.2481, 0.9017], ["O", 0.5063, 0.0025, 0.9655], ["O", 0.1431, 0.4591, 0.7287], ["La", 0.2543, 0.0265, 0.6344], ["O", 0.0063, 0.8282, 0.6573], ["O", 0.2262, 0.7594, 0.7509], ["N", 0.6867, 0.3638, 0.9623], ["La", 0.4894, 0.2096, 0.6992], ["N", 0.2814, 0.981, 0.7038], ["La", 0.0961, 0.2966, 0.7622], ["La", 0.2863, 0.4135, 0.697], ["O", 0.8693, 0.1868, 0.9674], ["O", 0.0066, 0.4703, 0.5988], ["La", 0.8938, 0.7457, 0.945], ["La", 0.2131, 0.7041, 0.8778], ["La", 0.8003, 0.4882, 0.8884], ["O", 0.1657, 0.3708, 0.9675], ["O", 0.9086, 0.3739, 0.9144], ["La", 0.3122, 0.9636, 0.9374], ["O", 0.0064, 0.0096, 0.6021], ["N", 0.9965, 0.6119, 0.8482], ["O", 0.4005, 0.7093, 0.701], ["O", 0.2714, 0.5774, 0.9114], ["Hf", 0.886, 0.0948, 0.8265], ["La", 0.6277, 0.9332, 0.6965], ["La", 0.8158, 0.8669, 0.6374], ["O", 0.4792, 0.9235, 0.9068], ["Hf", 0.2258, 0.4418, 0.8219], ["O", 0.0565, 0.8261, 0.792], ["La", 0.569, 0.764, 0.825], ["La", 0.0546, 0.0144, 0.6944], ["N", 0.4516, 0.8279, 0.7929], ["O", 0.5997, 0.8885, 0.6455], ["N", 0.8953, 0.1388, 0.6596], ["O", 0.1606, 0.8299, 0.6014], ["O", 0.8233, 0.6606, 0.6022], ["N", 0.1616, 0.18, 0.7321]]}, "definitions": "The barrier for holes is the channel's valence edge less the insulator's, and that for electrons is the insulator's conduction edge less the channel's. By our own rule, the glass's valence edge passes over one filled level for every 20 anions, which in oxides usually puts it 0.2 to 0.7 eV under the highest, and with nitrogen can put it further. Its conduction edge passes over up to as many empty levels that are spread over fewer than ten atoms.", "run_times": ["r²SCAN and HSE06 on the channel's crystal (8 atoms): 8 s on 16 vCPUs (Intel Xeon).", "melt, quench and vibrations of the glass with PET-MAD, 6 runs (94 atoms): 1,644 to 1,760 s each on 4 vCPUs (AMD EPYC).", "r²SCAN relaxation of the glass in the DFT code, 6 runs (94 atoms): 402 to 1,306 s each on 16 vCPUs (AMD EPYC, Intel Xeon).", "levels of the glass in the DFT code, once with HSE06 and twice with dielectric-dependent PBE0, 6 runs (94 atoms): 404 to 981 s each on 16 vCPUs (AMD EPYC, Intel Xeon).", "melt and quench of the insulator on the channel with PET-MAD, 10 runs (270 atoms): 1,060 to 19,045 s each on 16 vCPUs (AMD EPYC).", "r²SCAN relaxation of the stack in the DFT code, 10 runs (366 atoms): 246 to 635 s each on 16 vCPUs (AMD EPYC, Intel Xeon)."]}